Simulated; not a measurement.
{"formula": "MgSn(CO3)2", "space_group": "R-3", "property": "band gap under pressure", "method": {"name": "r²SCAN, from cells of slightly less and more volume with the shape and atoms relaxed, at 0 K", "program": "dft", "known_error": "In our tests of r²SCAN on nine mostly stiff crystals without moments, the gap's dE/d ln V was on average 1.0 eV from the measured one and its dE/dP 7 meV per GPa, though a soft crystal's error per GPa can be many times that."}, "notes": ["The slopes leave out spin–orbit coupling, which can change them.", "The remaining notes are on the crystal's structure and ground state.", "The gap in r²SCAN is typically 20 to 30% too narrow, by our tests."], "caution": "Some of these results are doubtful; see the notes after them.", "structure": {"cell": {"a": 4.903, "c": 16.439}, "sites": [["Mg", "3a", 0, 0, 0], ["Sn", "3b", 0, 0, 0.5], ["C", "6c", 0, 0, 0.2607], ["O", "18f", 0.0484, 0.4358, 0.4074]], "relaxed_in": "r²SCAN", "starting_structure": "a calculated one, made by putting other elements into a structure from the Materials Project or the Crystallography Open Database and relaxing it with the learned potential PET-OMat"}, "values": {"gap_slope_with_pressure_meV_per_GPa": null, "gap_slope_with_log_volume_eV": null, "least_direct_gap_slope_with_log_volume_eV": null, "hydrostatic_bulk_modulus_GPa": 86.0}, "ground_state": {"method": "r²SCAN", "program": "dft", "energy_above_hull_meV_per_atom": 101, "band_gap_eV": 4.09, "band_gap_with_spin_orbit_eV": 4.04, "magnetic_order": "none"}, "notes_on_the_results": {"notes": ["With 2% less and more volume (steps of 0.02 in ln V), and the shape and atoms relaxed, the pressure changes by +1.79 and −1.65 GPa, which is a bulk modulus of 86.0 GPa. Each 1% of volume changes a by 0.15% and c by 0.69%.", "The r²SCAN gap changes by +3 meV when squeezed and by −16 meV when stretched. Those make no single slope. The squeezed side alone gives a dE/d ln V of −0.14 eV and the stretched side −0.79, and neither counts as a result.", "The least direct gap changes by −3 meV when squeezed and by −9 meV when stretched. Those make no single slope. The squeezed side alone gives a dE/d ln V of 0.14 eV and the stretched side −0.45, and neither counts as a result."]}, "run_times": {"this_property": ["r²SCAN relaxation in a fixed cell, 5 runs (10 atoms, 432 k-points): from 6 s (1 step) to 11 s (4 steps) on 16 vCPUs (Intel Xeon), summing to 41 s.", "r²SCAN single point with band energies, 3 runs (10 atoms): from 7 s (98 k-points, bands at 53 k-points) to 8 s (81 k-points, bands at 54 k-points) on 4 vCPUs (Intel Xeon), summing to 22 s.", "Together these used 12 vCPU-minutes."]}}